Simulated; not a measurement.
{"formula": "Sr2Sn", "space_group": "Pnma", "property": "point defect", "of": {"defect": "C on Sn's site"}, "method": {"name": "r²SCAN supercell at one k-point, searched from several starting structures in PBEsol, corrected for its size, and set against HSE06's band edges", "program": "VASP 6.6.1, with our DFT code for the band edges and the permittivity, and pydefect 0.10.1 for the correction"}, "notes": ["Charges from +2 to −2 were calculated, in a supercell of 48 atoms whose images lie 13.2 Å apart. There, at one mean-value k-point, away from Γ, VASP relaxed 19 defect structures with PBEsol, and then, with r²SCAN, the best at each charge that the defect held. A relaxation stops, often at its first step in the second functional, once it is predicted to gain under 4 meV more in the first or 8 meV in the second, and that gain is counted. One that runs out of steps may have up to 50 meV left. The size correction (after Kumagai and Oba) uses a static permittivity of 21 to 25 by axis, from our DFT code's perturbation theory with r²SCAN. That functional gives this crystal a direct gap of only 0.52 eV, so the permittivity is a rough one, from a coarse k-mesh that avoids the points of high symmetry."], "caution": "Some of these results are doubtful; see the notes after them.", "values": {"host_band_gap_eV": 0.59, "stable_charges": [0], "transition_levels": [], "formation_energy_with_fermi_level_at_valence_band_top_eV": {"+2": 2.67, "+1": 2.66, "0": 2.38}, "formation_energy_with_fermi_level_in_mid_gap_eV": 2.38, "growth_for_these_energies": {"favours_the_defect": "most", "chemical_potentials_from_elements_at_0_K_eV": {"C": -0.29, "Sn": -2.26}, "in_equilibrium_with": ["elemental Sr", "solid Sr₂C₃ from our own calculations"]}}, "structure": {"cell": {"a": 8.462, "b": 5.377, "c": 10.102}, "sites": [["Sr", "4c", 0.0205, 0.25, 0.1793], ["Sr", "4c", 0.1544, 0.25, 0.5745], ["Sn", "4c", 0.2518, 0.25, 0.8941]], "relaxed_in": "r²SCAN", "starting_structure": "a measured one from the Crystallography Open Database"}, "ground_state": {"method": "r²SCAN", "program": "our DFT code", "energy_above_hull_meV_per_atom": 0, "magnetic_order": "none"}, "notes_on_the_results": {"notes": ["Aligned by the mean electrostatic potential, HSE06's valence-band top lies 0.10 eV below r²SCAN's, and its conduction-band bottom 0.03 eV below r²SCAN's, whose gap is 0.52 eV with the supercell's settings. These values leave out spin–orbit coupling, which narrows the ground state's gap by 0.02 eV. Unless it is said below, a deep level stays put while those edges move, so its depth changes by that edge's shift.", "The defect is neutral at every Fermi level, with no level in the gap. No positive state was found to be stable in the gap (though the crossing (+1/0) lies only 0.28 eV inside the valence band).", "At a charge of 0, it has 5 Sr at 2.71 to 2.83 Å, where Sn had 9 Sr at 3.33 to 3.96 Å (of which 4 Sr are now 4.21 to 4.50 Å away), and lies 0.6 Å off the site, and one Sr atom has moved 1.1 Å towards the defect's site.", "At a charge of +2 and +1, where it isn't stable, the last carriers may be the band's own, which only so small a cell holds near the defect. An electron that might trap itself beside it wasn't sought. Only the nearest neighbours are listed, so longer bonds may be left out.", "The remaining notes are on the crystal's structure and ground state.", "Learned potentials relaxed some other structures of this formula and put them higher, and DFT didn't calculate them, so one may still be lower.", "At its size, the gap in r²SCAN is typically 20 to 40% too narrow, by our tests, and can be under half the real one."], "on_the_method": {"known_error": "This sort of defect wasn't checked systematically, but donors' levels deeper than 0.1 eV were 0.4 eV from measured ones on average, and anion vacancies' 0.6 eV; formation energies were 0.5 eV off for Schottky and Frenkel pairs, nearly all in halides, and a like calculation of neutral oxygen vacancies was 0.8 eV off."}}, "run_times": {"this_property": ["Our DFT code, r²SCAN single point, 2 runs (12 atoms): 14 s (24 k-points) and 25 s (90 k-points) on 4 vCPUs (Intel Xeon).", "Our DFT code, HSE06 single point with band energies (12 atoms, 32 k-points, bands at 2 k-points): 91 s on 32 vCPUs (AMD EPYC).", "Our DFT code, r²SCAN single point with band energies (12 atoms, 54 k-points, bands at 4 k-points): 20 s on 4 vCPUs (Intel Xeon).", "Our DFT code, r²SCAN DFPT permittivity and Born charges with their ground state (12 atoms, 24 k-points): 2.7 min on 16 vCPUs (AMD EPYC).", "Our DFT code, r²SCAN DFPT Γ-point phonons with their ground state (12 atoms, 24 k-points): 6.1 min on 16 vCPUs (AMD EPYC).", "pydefect, finite-size charge corrections, 18 runs: 2 to 3 s each on 4 vCPUs, summing to 51 s.", "Its runs, timed or not, include those on the perfect crystal, and any on an element, but not those behind its hull of competing phases."]}}